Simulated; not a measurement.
{"formula": "Np(PO4)F", "space_group": "C2/m", "property": "refractive index and optical absorption", "method": {"name": "r²SCAN by independent particles, moved to HSE06's gap, without excitons, local fields, phonons or spin–orbit coupling", "program": "dft", "known_error": "We have no test on magnets, and in our tests on 54 other crystals with direct gaps over 1.2 eV, it missed the refractive index measured below the gap by 3% on average."}, "notes": ["Spin–orbit coupling, which is left out, splits a partly filled f shell, and may change the gap and this spectrum markedly.", "The onsets share the error of HSE06's gap. We have no test on such magnets, and in our tests on four magnetic dioxides of actinides HSE06 missed the measured gap by 0.3 eV on average.", "The remaining notes are on the crystal's structure and ground state.", "A partly filled 5f shell has several states in r²SCAN, and a calculation can end in one that is up to 0.1 eV per atom above the lowest, with another gap and another ranking of the magnetic orders.", "The ground state's moments on neptunium are the spins alone, without the orbital moments that spin–orbit coupling brings. The real moments on neptunium, and their order, may be quite different, or they may vanish.", "r²SCAN puts the filled 5f levels of neptunium too high and the empty ones too low, so the real gap may be much wider than r²SCAN's, as it was by 1.5 to 2 eV in our tests of three dioxides.", "r²SCAN can choose the wrong magnetic order, or give one to a crystal that really has none."], "caution": "Some of these results are doubtful; see the notes after them.", "structure": {"cell": {"a": 9.017, "b": 6.961, "c": 6.504, "beta": 105.64}, "sites": [["Np", "4i", 0.2182, 0, 0.1445], ["P", "4i", 0.3523, 0, 0.7278], ["O", "4i", 0.2584, 0, 0.4956], ["O", "4i", 0.4761, 0, 0.2513], ["O", "8j", 0.193, 0.3266, 0.1509], ["F", "4i", 0.0216, 0, 0.82]], "relaxed_in": "r²SCAN", "starting_structure": "a calculated one from the Alexandria database"}, "values": {"refractive_index_at_long_wavelengths": 1.74, "electronic_permittivity": 3.02, "refractive_index_at_589_nm": 1.77, "refractive_index_at_589_nm_by_polarisation": {"at 3° from b": 1.74, "at 4° from c": 1.77, "nearly perpendicular to the bc plane": 1.78}, "birefringence_at_long_wavelengths": 0.034, "birefringence_at_589_nm": 0.04, "abbe_number": 38, "onset_of_direct_absorption_at_1_per_μm_eV": 3.73, "onset_above_band_gap_eV": 0.03, "onset_of_direct_absorption_at_10_per_μm_eV": 5.53, "direct_absorption_at_589_nm_per_μm": 0, "efficiency_of_an_ideal_solar_cell_0.5_μm_thick_by_direct_absorption_percent": 0.4}, "ground_state": {"method": "r²SCAN", "program": "dft", "energy_above_hull_meV_per_atom": 0, "magnetic_order": "antiferromagnetic"}, "notes_on_the_results": {"notes": ["Every transition is moved up by 2.19 eV, which makes the least direct gap 3.73 eV, as in HSE06. The band gap in HSE06 is 3.70 eV, and without phonons nothing is absorbed between the two.", "The transition across r²SCAN's least direct gap is forbidden or nearly so: its Kane energy 2|p|²/m is under 0.01 eV. No transition at that point up to 3.0 eV higher has a mean Kane energy of 1 eV.", "Some polarisation reaches 1 per μm at 3.73 eV, and at 3.83 eV all of them do, a spread of 0.10 eV. The first polarisation lies at 40° from a and the last at 23° from b, 78° apart.", "Up to 11 eV, the mean ε₂, smoothed by 0.1 eV, has peaks of 0.30 at 4.2 eV, 1.5 at 7.2 eV and 1.9 at 8.3 eV.", "The shift exceeds the gap that it corrects, so the strength of the absorption near the edge is uncertain. Where that absorption is strong, the index is uncertain too, even at long wavelengths. In a magnet one shift for all transitions is crude, and those within an ion's own shell, which colour many such crystals, are missing. With Np, spin–orbit coupling could lower the edge by anything from almost nothing to about 1.2 eV, and no value from this spectrum is corrected for that. If p, d or f levels of Np form a band edge, spin–orbit coupling mixes them, which can brighten a weak or forbidden transition, though not one that parity forbids, and can shrink the spread between polarisations. r²SCAN misplaces the f levels of Np, so the transitions from or to them are unreliable."]}, "run_times": {"this_property": ["HSE06 single point with band energies, 2 runs (28 atoms, 24 k-points, bands at 6 k-points, spin-polarised): 18 to 19 min each on 16 vCPUs (AMD EPYC).", "PBEsol+U single point, with its SCF unconverged (28 atoms, 8 k-points, spin-polarised): 2.1 min on 4 vCPUs (Intel Xeon).", "PBEsol+U single point, 2 runs (28 atoms, 8 k-points, spin-polarised): 43 s to 6.3 min each on 4 vCPUs (Intel Xeon).", "PBEsol+U search for the lowest filling of the orbitals (28 atoms, 8 k-points, spin-polarised, light settings): 6.3 min on 4 vCPUs (Intel Xeon).", "r²SCAN single point with independent-particle optics, 2 runs (28 atoms, 120 k-points, spin-polarised): 13 min (1 k-point for the optics, 88 empty bands) and 39 min (132 empty bands, k·p interpolation between the k-points) on 32 vCPUs (Intel Xeon).", "Together these used 38 vCPU-hours."]}}